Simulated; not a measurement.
{"formula": "NaCa4F10", "space_group": "C2/m", "property": "electric field gradients and quadrupole couplings", "method": {"name": "r²SCAN", "program": "dft", "known_error": "In our tests on 74 crystals, none a known magnet or with a U, 83 quadrupole couplings lay typically 10% from the measured ones, but small ones can be far off, and in four salts with nearly degenerate d orbitals Fe's Mössbauer splittings were mostly 1.6 to 3 times too large."}, "notes": ["The gradients are for atoms at rest. Vzz is the tensor's principal value of largest size. A coupling is the size of eQVzz/h, for the isotope's tabulated quadrupole moment Q (Stone, IAEA, INDC(NDS)-0833, 2021). A site's number counts its element's sites in the structure's order.", "The gradients are those of the magnetic state, whose order, uneven filling of the orbitals or slight distortion can give a site a gradient or an asymmetry that the structure's symmetry forbids. Where it makes a site's atoms differ, the largest is given. An NQR line leaves out the hyperfine field of that order, which would split it.", "The remaining notes are on the crystal's structure and ground state.", "Where the moments lie on non-metals, the gap in r²SCAN can be far narrower than a hybrid functional's.", "r²SCAN can choose the wrong magnetic order, or give one to a crystal that really has none."], "caution": "Some of these results are doubtful; see the notes after them.", "structure": {"cell": {"a": 6.575, "b": 3.911, "c": 15.519, "beta": 94.65}, "sites": [["Na", "2a", 0, 0, 0], ["Ca", "4i", 0.1844, 0, 0.6014], ["Ca", "4i", 0.4464, 0, 0.1961], ["F", "4i", 0.1021, 0, 0.146], ["F", "4i", 0.1595, 0, 0.4493], ["F", "4i", 0.2093, 0, 0.753], ["F", "4i", 0.3825, 0, 0.0399], ["F", "4i", 0.4717, 0, 0.3479]], "relaxed_in": "r²SCAN", "starting_structure": "a calculated one from the Alexandria database"}, "values": {"sites": {"Na": {"Vzz_1e21_V_per_m2": -1.23, "asymmetry": 0.96, "Vzz_axis": "along b", "isotope": "23Na", "quadrupole_coupling_size_MHz": 3.08, "highest_NQR_line_MHz": 1.76}, "Ca1": {"Vzz_1e21_V_per_m2": -0.49, "asymmetry": 0.36, "isotope": "43Ca", "quadrupole_coupling_size_MHz": 0.485, "highest_NQR_line_MHz": 0.103}, "Ca2": {"Vzz_1e21_V_per_m2": 1.06, "asymmetry": 0.56, "isotope": "43Ca", "quadrupole_coupling_size_MHz": 1.05, "highest_NQR_line_MHz": 0.217}, "F1": {"Vzz_1e21_V_per_m2": 1.52, "asymmetry": 0.56}, "F2": {"Vzz_1e21_V_per_m2": -0.24, "asymmetry": 0.39}, "F3": {"Vzz_1e21_V_per_m2": 0.116, "asymmetry": 0.88}, "F4": {"Vzz_1e21_V_per_m2": 23.5, "asymmetry": 0.05}, "F5": {"Vzz_1e21_V_per_m2": -0.25, "asymmetry": 0.17}}}, "ground_state": {"method": "r²SCAN", "program": "dft", "energy_above_hull_meV_per_atom": 20, "magnetic_order": "ferromagnetic", "kind_of_order_is_decided_in_this_method": false}, "notes_on_the_results": {"notes": ["Where the asymmetry is near 1, Vzz's sign and axis say little.", "The remaining notes are on the crystal's structure and ground state.", "The crystal's relaxation began in space group R-3m with 15 atoms in the primitive cell, and didn't keep that symmetry.", "The magnetic order is undecided, since the lowest states are too close to rank with confidence.", "The gap depends on the order: in r²SCAN and on the same k-points, another state, with opposed spins and no net moment, has a gap that is 0.09 eV wider."]}, "run_times": {"this_property": ["r²SCAN single point with electric field gradients (30 atoms, 100 k-points, spin-polarised): 47 s on 16 vCPUs (Intel Xeon)."]}}